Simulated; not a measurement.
{"formula": "La4As3O4", "space_group": "Amm2", "property": "optical response and colour of a metal", "method": {"name": "r²SCAN", "program": "dft", "known_error": "In our tests on 21 metals, its reflectance near 633 nm missed the measured one by 4 percentage points in the median, but by 19 to 28 in copper, TiN and AuAl₂, and in an earlier test by 38 in VN."}, "notes": ["The spectrum is that of independent particles, without local fields or spin–orbit coupling. The free electrons' damping isn't calculated, but taken as 0.1 eV. The transitions between bands are smeared by 0.1 eV, and their lifetimes, which would smooth peaks and dips, are left out.", "A reflectance is a flat surface's at normal incidence, and the colour is that of its mirror reflection in daylight. They and ε are means over polarisations. The film is free-standing and has that mean ε, and the sunlight is AM1.5G. The sphere is far smaller than the wavelength, and a value for a range is a mean over photon energy. The dip is the lowest clear local minimum from 390 to 750 nm, and its place is only rough.", "The lowest plasmon is taken as the first energy at which ε₁ rises through zero with an ε₂ under 2, or under 5 if that zero is sharp. The strongest peak of energy loss can lie far higher."], "caution": "Some of these results are doubtful; see the notes after them.", "values": {"unscreened_plasma_energy_of_free_electrons_eV": 1.61, "least_unscreened_plasma_energy_over_polarisations_eV": 0.22, "polarisation_of_plasmon_and_onset": "along b", "lowest_plasmon_eV": 1.1, "interband_onset_eV": 2.46, "width_of_clear_window_above_plasmon_eV": 1.36, "reflectance_percent": {"450 nm": 27, "550 nm": 23, "633 nm": 25, "650 nm": 25}, "permittivity_at_633_nm": {"ε1": 6.1, "ε2": 4.1}, "dip_in_reflectance": {"wavelength_nm": 520, "reflectance_percent": 22}, "interband_ε2": {"0.5 eV": 0.07, "0.75 eV": 0.27, "1 eV": 0.42, "1.25 eV": 6.2, "1.5 eV": 3.9, "2 eV": 4.1, "3 eV": 4.9, "5 eV": 5.4}, "colour_CIELAB": {"L*": 56, "a*": 6, "b*": -4, "C*": 7}, "sunlight_absorbed_by_an_opaque_piece_percent": 72, "daylight_through_a_10_nm_film_percent": 72, "width_of_hyperbolic_range_eV": 0.72, "absorption_of_a_small_sphere_in_water_um2_per_um3": {"400 to 700 nm": 5.5, "700 to 1350 nm": 3.5}, "mean_interband_ε2_from_800_to_2500_nm": 2.4}, "structure": {"cell": {"a": 8.21, "b": 4.137, "c": 13.882}, "sites": [["La", "2a", 0, 0, 0], ["La", "2b", 0.5, 0, 0.0103], ["La", "4c", 0.2418, 0, 0.678], ["As", "2a", 0, 0, 0.2995], ["As", "4c", 0.2633, 0, 0.3721], ["O", "2a", 0, 0, 0.5864], ["O", "2b", 0.5, 0, 0.6015], ["O", "4c", 0.2503, 0, 0.094]], "relaxed_in": "r²SCAN", "starting_structure": "a guess, made by putting other elements into another crystal's structure, and relaxing or resizing it with learned potentials"}, "ground_state": {"method": "r²SCAN", "program": "dft", "energy_above_hull_meV_per_atom": 0, "magnetic_order": "none"}, "notes_on_the_results": {"notes": ["The free electrons' plasma energy is 1.61 eV (0.6 along a, 2.7 along b and 0.2 along c). The plasmon is given for light polarised along b, where the crystal conducts best. With the transitions between bands, the lowest plasmon lies at 1.10 eV, where that polarisation's ε₁ rises through zero and ε₂, with the free electrons' part, is 0.78. By axis, the lowest plasmons are: none under 8 eV (a zero at 0.11 eV is too damped) along a, 1.10 eV along b and none under 8 eV along c.", "Up to 8 eV, the mean ε₂ of the transitions between bands has local peaks of 6.5 at 1.3 eV, 8.4 at 4.0 eV and 7.1 at 6.2 eV. For light polarised along b, the ε₂ of the transitions between bands first reaches 1 at 2.46 eV. It stays under 1 from the plasmon up to 2.46 eV, which is a clear window of 1.36 eV.", "At 633 nm, by axis, ε is 5.8 + 12i along a, 4.9 + 0.33i along b and 7.7 + 0.15i along c. Depending on the polarisation, it reflects 39% along a, 14% along b and 22% along c, a contrast of 25 points.", "Between 0.5 and 5 eV, a small sphere of it in water absorbs with its most prominent peak at 0.89 eV, where its cross-section for each volume is 21 μm² per μm³ and ε is −3.2 + 1.5i for the polarisation that absorbs most. By 5 eV that cross-section has risen further, to 34. The sphere's plasmon needs ε₁ near −3.5 and a small ε₂.", "From 0.3 eV, the lowest energy that is looked at, to 1.02 eV the crystal is hyperbolic: ε₁ is negative for one polarisation and positive for another, and in both larger in size than ε₂. The loss matters least at 0.53 eV, where ε is 14 + 0.24i along a, −19 + 5.0i along b and 6.5 + 0.09i along c. Its upper end is set by the negative ε₁, and just beyond it ε is −0.90 + 0.95i along b.", "Its free electrons move almost only along one direction. Such a metal often opens a gap by a Peierls distortion, which needs a larger cell or less symmetry than the relaxation allows. r²SCAN misplaces the f levels of La, so the transitions from or to them are unreliable."]}, "run_times": {"this_property": ["r²SCAN single point with independent-particle optics (11 atoms, 288 k-points, 115 empty bands): 52 min on 16 vCPUs (AMD EPYC)."]}}